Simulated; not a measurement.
{"formula": "Ni6PtCu2", "space_group": "C2/m", "property": "orbital make-up of the electronic states", "method": {"name": "r²SCAN, with Löwdin's projections of the states", "program": "our DFT code", "known_error": "In our tests on 61 crystals, our DFT code and VASP agreed within 0.05 eV on a centre and 1 point on a share nine times in ten, but another choice of orbitals often changes a share by 10 to 60% of itself, and typically moves a centre by 0.1 eV, or by 0.3 for an early metal's d and 0.7 for a metal's p."}, "notes": ["Our DFT code projects the states on free atoms' orbitals, made orthogonal by Löwdin's method, and our own script averages over energy, so counts and shares are approximate.", "A shell's centre is the mean energy of the middle 80% of its filled states, over all its element's atoms, and its marks are the means around their 10% and 90% points. Its count includes its share of the bonds, so a formally empty shell has one too.", "Energies are from the Fermi level, and states are counted down to −12 eV. A shell may have gaps between its marks, so its centre is a mean and needn't be a level. Weight in a distant band can pull a mark far out, and the centre too.", "Densities of states are of both spins, and are converged to about 5%, except beside narrow peaks and in dips. Those at the Fermi level are averaged over about 0.1 eV, so beside a steep edge they take in its tail.", "The rest of the states lies in shells that aren't named, such as most elements' outer s, or in no orbital, as between the atoms. Most metals' empty p shells aren't projected on, so their neighbours' counts and shares take in part of that weight.", "These states are calculated without spin–orbit coupling, which would split Pt 5d.", "The remaining notes are on the crystal's structure and ground state.", "r²SCAN can give a metal moments that are too large, or that the real one lacks, and can choose the wrong order."], "values": {"filled_shells": {"Ni 3d": {"electrons_per_atom": 8.8, "centre_eV": -2.08, "lower_mark_eV": -4.2, "upper_mark_eV": -0.6}, "Pt 5d": {"electrons_per_atom": 9.1, "centre_eV": -3.92, "lower_mark_eV": -5.7, "upper_mark_eV": -0.9}, "Cu 3d": {"electrons_per_atom": 9.7, "centre_eV": -2.99, "lower_mark_eV": -4.7, "upper_mark_eV": -1.3}}, "states_at_the_fermi_level_per_eV_per_atom": 0.99, "mean_states_per_eV_per_atom_in_ranges_from_the_fermi_level": {"−1.5 to 0 eV": 1.82, "−0.3 to 0 eV": 1.02, "0 to 0.3 eV": 0.97, "0 to 1.5 eV": 0.55}, "shares_at_the_fermi_level_percent": {"Ni 3d": 77, "Pt 5d": 7, "Cu 3d": 6, "the rest": 10}, "states_at_the_fermi_level_per_eV_per_atom_of_its_element": {"Ni 3d": 1.15, "Pt 5d": 0.6, "Cu 3d": 0.27}}, "structure": {"cell": {"a": 7.953, "b": 3.57, "c": 7.573, "beta": 108.65}, "sites": [["Ni", "4i", 0.0031, 0, 0.3421], ["Ni", "4i", 0.3363, 0, 0.1195], ["Ni", "4i", 0.337, 0, 0.4473], ["Pt", "2a", 0, 0, 0], ["Cu", "4i", 0.326, 0, 0.7683]], "relaxed_in": "r²SCAN", "starting_structure": "a calculated one from the Alexandria database"}, "ground_state": {"method": "r²SCAN", "program": "our DFT code", "energy_above_hull_meV_per_atom": 60, "magnetic_order": "ferromagnetic"}, "notes_on_the_results": {"notes": ["Within 1.5 eV of the Fermi level the density of states, per eV and atom and averaged over about 0.1 eV, is highest (2.90) at −1.05 eV. Within 1.5 eV of the Fermi level it is lowest (0.28) at the upper end of that range."]}, "run_times": {"this_property": ["Our DFT code, r²SCAN single point with density of states (9 atoms, 11×11×11 k-mesh, 21×21×21 k-mesh for the density of states, spin-polarised): 4.5 min on 16 vCPUs (AMD EPYC)."]}}